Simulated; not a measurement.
{"material": "amorphous Si₉₁Mg₉ oxynitride with 16% N", "family": "silicate, aluminate and oxynitride glasses", "design": {"Al": 0, "Mg": 9, "Sr": 0, "La": 0, "Y": 0, "Sc": 0, "Ta": 0, "Ti": 0, "nitrogen": 16}, "nominal_atomic_percent": {"Si": 32.87, "Mg": 3.25, "O": 53.66, "N": 10.22}, "method": "A learned potential (a NEP fitted to r²SCAN) cooled 16 melts of about 400 atoms from 4194 K at 7 K/ps in LAMMPS. Anions were kept from pairing in the melts, and any percentage of N in the name is of the anions. The densities and neighbours are the potential's, at 300 K, over the 16 that stayed amorphous. The mean coordination counts the anions around a cation, which lie within 2.7 Å of Mg and 2.1 Å of Si, or 0.1 Å more for nitrogen. The neighbours are counted in the same way. The rest are means over small cells, which the potential quenched faster. r²SCAN in the DFT code relaxed the atoms without spin, in a cell whose volume the potential had set, and HSE06 was run on the result. A gap lies between a cell's highest filled and lowest empty levels at Γ, so tail and defect states count. The formation energy is from the elements' crystals and O₂ and N₂ molecules, with no correction. The quench is many orders of magnitude faster than any real melt's, and the glass has no hydrogen or pores, so a deposited film may be denser or lighter. This composition may crystallise, unmix or lose nitrogen when it is really melted.", "check_against_measurements": {"summary": "This method's density was compared with 56 measurements on bulk silicate, aluminate and oxynitride glasses, of which 23 were new after the potential's last refit. It was 4% low on average and 11% low at worst, in the only glass with Ta, and a change between two glasses was off by 3.7% (root mean square). Only one glass had Ti, and every one with nitrogen also had Mg, Sr, Sc, Y or La. The number density is the same quantity over the known mean mass, so it has the same errors. No deposited film was compared, and nor was any gap, formation energy or coordination number.", "properties": {"density": {"bar": "met", "least_change_taken_as_resolved": "8%"}, "number density": {"bar": "met", "least_change_taken_as_resolved": "8%"}}}, "density_g_per_cm3": {"mean": 2.441, "standard_error": 0.008}, "atoms_per_nm3": {"mean": 73.371, "standard_error": 0.24}, "mean_coordination": {"mean": 4.045, "standard_error": 0.004}, "formation_energy_ev_per_atom": {"mean": -2.541, "standard_error": 0.008}, "r2scan_gap_ev": {"mean": 4.173, "standard_error": 0.133}, "hse06_gap_ev": {"mean": 5.139, "standard_error": 0.142}, "each_glass_density_g_per_cm3": [2.486, 2.37, 2.444, 2.427, 2.434, 2.434, 2.419, 2.487, 2.412, 2.404, 2.438, 2.484, 2.463, 2.46, 2.438, 2.461], "neighbours": {"Mg": {"O": {"number": 3.611, "distance_angstrom": 2.117}, "N": {"number": 0.889, "distance_angstrom": 2.146}}, "Si": {"O": {"number": 3.147, "distance_angstrom": 1.633}, "N": {"number": 0.853, "distance_angstrom": 1.731}}}, "small_cells": {"asked": 6, "relaxed": 6, "with_hse06": 6, "whose_relaxation_ended_early": 0, "with_crystalline_order": 0}, "run_times": ["a learned potential's quench at 7 K/ps in LAMMPS, 4 melts to a run, 4 runs (396 to 404 atoms): 5,007 to 5,083 s each on 4 vCPUs (AMD EPYC).", "a learned potential's quench of 6 small cells in LAMMPS (80 atoms): 309 s on 4 vCPUs (AMD EPYC).", "r²SCAN relaxation, 6 runs (78 to 80 atoms): 28 to 64 s each on 16 vCPUs (AMD EPYC, Intel Xeon).", "r²SCAN single point, 6 runs (78 to 80 atoms): 4 to 19 s each on 16 vCPUs (AMD EPYC, Intel Xeon).", "HSE06 single point, 6 runs (78 to 80 atoms): 11 to 39 s each on 16 vCPUs (AMD EPYC, Intel Xeon)."]}